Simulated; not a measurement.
{"material": "amorphous Zn₇₈Hf₂₂ oxide", "family": "amorphous oxide semiconductors", "design": {"base": "Zn", "second": "Hf", "second_percent": 22, "third": null, "third_percent": 0, "fourth": null, "fourth_percent": 0}, "nominal_atomic_percent": {"Hf": 9.91, "O": 54.95, "Zn": 35.14}, "method": "One cell of this glass, which learned potentials quenched from the melt and DFT then relaxed. One cell's values scatter about the glass's. Springs kept the hot anions from pairing. So fast a quench leaves more disorder than a real glass has, and the composition may really crystallise or unmix. VASP then calculated the cells in r²SCAN+rVV10 at one k-point, without spin. A cell counts as relaxed if no force is over 0.15 eV/Å. A learned potential proposes how the ions follow a strain or a field, and directions in which it slides are pinned. That can leave one cell's modulus a fifth too high. The moduli are Voigt's averages, an upper bound. Neighbours are counted within 1.32 times the cation's usual distance to its three nearest anions, and their means are over the cations. The mean bond length averages each kind of bond's median. The formation energy is from the elements' crystals and molecules, whose runs had their own cutoff and k-meshes, with no correction. The electrons' responses are plain r²SCAN's. ε∞ is from our DFT code, by perturbation theory on a 3×3×3 mesh, with the cells as VASP had relaxed them. The ions' part of κ is VASP's, with Born charges from a finite field at one k-point. The spectrum is VASP's, of independent electrons on a 3×3×3 mesh, with the empty bands raised by HSE06's shift. Tauc's line is fitted where α is 30,000 to 200,000 per cm, and no gap is given where it ends well below the cells' lowest transitions. The index is at 633 nm, from our DFT code's ε∞, with that spectrum's dispersion.", "check_against_measurements": {"summary": "Against measurements on dense films and bulk glasses of oxides and oxynitrides, this method's mean error, and its root-mean-square error in a change, were: density 1% low and 5% (45 cases); Young's modulus 18% low and 21% (29 cases); index 1% high and 3% (34 cases); dielectric constant κ 3% low and 37% (76 cases); Tauc gap 13% low and 23% (31 cases, and 1 with no value). Over amorphous materials of all sorts, they were 1% high and 2% for 50 bond lengths, and 1% high and 13% for 53 coordination numbers. No formation energy or thermal conductivity was compared. Those cases had ε∞ from VASP's finite field at one k-point, so the index and κ with our DFT code's ε∞ haven't been compared with measurements.", "properties": {"density": {"bar": "met", "least_change_taken_as_resolved": "12%"}, "Young's modulus": {"bar": "missed, with an error in a change of 21% (23% among films), against a bar of 11% and 64% for predicting no change", "least_change_taken_as_resolved": "26%"}, "refractive index": {"bar": "missed, with an error in a change of 4.1% among films, against a bar of 3.5% and 19% for predicting no change", "least_change_taken_as_resolved": "7%"}, "dielectric constant κ": {"bar": "missed, with an error in a change of 37% (45% among films), against a bar of 15% and 90% for predicting no change", "least_change_taken_as_resolved": "57%"}, "mean bond length": {"bar": "missed, with an error in a change of 2.7% among films, against a bar of 2% and 22% for predicting no change", "least_change_taken_as_resolved": "4%"}, "mean coordination number": {"bar": "missed, with an error in a change of 13% (15% among films), against a bar of 10% and 69% for predicting no change", "least_change_taken_as_resolved": "17%"}}}, "atoms_in_the_cell": {"Hf": 10, "O": 55, "Zn": 35}, "density_g_per_cm3": 6.795, "youngs_modulus_gpa": 84.621, "mean_coordination": 4.6, "mean_bond_length_angstrom": 2.019, "formation_energy_ev_per_atom": -2.159, "static_dielectric_constant": 19.006, "refractive_index": 2.088, "bulk_modulus_gpa": 111.226, "shear_modulus_gpa": 30.812, "electronic_dielectric_constant": 4.195, "hse06_gap_between_levels_at_gamma_ev": 3.229, "failures": [], "structure_from_the_learned_potential": {"cubic_cell_side_angstrom": 10.723, "positions_angstrom": {"Hf": [[9.198, 0.567, 4.003], [5.779, 3.756, 10.313], [4.624, 6.959, 3.826], [4.108, 6.349, 0.514], [9.392, 8.019, 8.993], [7.516, 8.258, 5.783], [4.062, 0.325, 9.822], [9.904, 0.306, 7.554], [1.442, 8.083, 7.025], [4.305, 5.841, 7.598]], "O": [[7.517, 8.377, 9.896], [0.79, 7.876, 3.033], [3.709, 8.547, 4.539], [2.077, 6.639, 0.192], [9.374, 3.175, 0.949], [0.737, 1.576, 6.878], [6.152, 9.674, 5.974], [0.904, 5.052, 2.298], [5.555, 3.842, 4.694], [5.018, 1.589, 3.277], [0.586, 4.054, 9.289], [4.55, 6.99, 9.377], [5.156, 10.638, 0.784], [10.355, 8.567, 10.718], [7.779, 3.317, 9.582], [10.348, 2.32, 3.867], [6.105, 5.658, 0.481], [5.689, 4.587, 8.406], [7.639, 1.599, 3.456], [2.661, 1.428, 8.865], [2.969, 9.345, 7.425], [9.087, 6.901, 5.244], [0.294, 9.383, 8.287], [6.446, 6.99, 7.198], [7.995, 0.204, 0.895], [9.012, 1.121, 5.937], [3.677, 0.97, 6.002], [4.009, 5.338, 2.668], [8.73, 7.449, 1.831], [0.674, 9.505, 5.592], [8.654, 9.041, 7.342], [6.163, 1.893, 6.763], [2.474, 6.513, 7.905], [10.666, 6.829, 7.98], [2.494, 10.248, 0.239], [8.525, 9.391, 4.349], [4.17, 6.03, 5.593], [6.569, 6.946, 4.314], [5.123, 1.998, 9.522], [2.612, 10.604, 3.017], [8.181, 0.785, 8.522], [10.355, 10.586, 2.46], [8.109, 4.343, 6.647], [10.552, 0.987, 9.574], [5.491, 10.022, 8.806], [8.708, 6.076, 9.558], [2.566, 3.132, 4.045], [8.35, 4.54, 3.763], [0.255, 4.103, 6.022], [6.326, 3.012, 1.409], [1.212, 6.81, 5.474], [3.293, 3.933, 7.222], [4.414, 7.834, 1.907], [3.842, 4.325, 0.186], [1.59, 2.396, 1.204]], "Zn": [[6.132, 1.913, 4.851], [8.009, 3.317, 2.328], [1.276, 2.307, 10.012], [1.299, 0.583, 1.806], [2.224, 0.417, 7.188], [0.082, 3.29, 2.227], [0.614, 7.249, 1.253], [1.913, 9.152, 4.056], [9.167, 9.36, 1.488], [6.85, 10.166, 10.327], [3.799, 9.651, 1.81], [10.227, 8.356, 4.446], [2.577, 4.041, 1.815], [0.83, 10.033, 10.09], [1.382, 5.826, 9.335], [5.93, 8.123, 8.731], [1.096, 2.503, 5.118], [7.59, 6.79, 0.445], [8.467, 6.415, 3.357], [6.686, 0.125, 7.408], [5.074, 3.584, 2.811], [7.575, 2.729, 7.753], [8.828, 1.6, 10.451], [6.946, 5.021, 5.187], [9.278, 3.453, 5.227], [10.313, 5.843, 6.313], [7.452, 5.488, 8.138], [3.667, 4.14, 5.237], [4.4, 2.341, 7.536], [9.462, 4.298, 10.039], [1.344, 3.509, 7.545], [4.254, 9.765, 5.964], [6.337, 1.016, 1.934], [1.165, 6.015, 3.831], [3.342, 1.292, 4.099]]}}, "structure_relaxed_by_dft": {"cubic_cell_side_angstrom": 10.657, "positions_angstrom": {"Hf": [[9.144, 0.541, 3.974], [5.679, 3.63, 10.198], [4.578, 6.947, 3.805], [4.08, 6.264, 0.546], [9.285, 7.991, 9.029], [7.455, 8.197, 5.733], [3.941, 0.147, 9.499], [9.84, 0.374, 7.563], [1.48, 8.139, 7.169], [4.303, 5.79, 7.515]], "O": [[7.44, 8.316, 9.921], [0.801, 7.787, 3.14], [3.689, 8.489, 4.664], [2.051, 6.568, 0.296], [9.309, 3.227, 0.936], [0.613, 1.757, 6.836], [6.142, 9.675, 5.725], [0.862, 5.047, 2.436], [5.582, 3.811, 4.621], [5.007, 1.544, 3.187], [0.588, 4.063, 9.171], [4.537, 6.885, 9.336], [5.102, 10.497, 0.557], [10.297, 8.517, 0.051], [7.721, 3.276, 9.504], [10.282, 2.291, 3.875], [6.062, 5.531, 0.489], [5.662, 4.5, 8.302], [7.606, 1.562, 3.386], [2.605, 1.441, 8.696], [3.025, 9.442, 7.701], [8.96, 6.784, 5.29], [0.228, 9.374, 8.292], [6.327, 6.915, 7.098], [7.937, 0.179, 0.883], [8.869, 1.003, 5.927], [3.608, 0.958, 5.95], [4.007, 5.291, 2.629], [8.788, 7.315, 1.796], [0.872, 9.666, 5.718], [8.557, 8.92, 7.323], [6.121, 1.896, 6.657], [2.495, 6.513, 7.861], [10.657, 6.825, 8.093], [2.461, 10.211, 0.172], [8.59, 9.257, 4.33], [4.08, 5.96, 5.51], [6.519, 6.915, 4.249], [5.044, 1.885, 9.378], [2.623, 10.49, 2.946], [8.098, 0.728, 8.522], [10.31, 10.546, 2.431], [8.183, 4.323, 6.616], [10.475, 1.065, 9.537], [5.553, 9.92, 8.557], [8.618, 6.039, 9.475], [2.594, 3.071, 3.96], [8.301, 4.513, 3.698], [0.413, 4.316, 5.747], [6.281, 2.906, 1.327], [1.023, 7.005, 5.594], [3.281, 3.919, 7.145], [4.377, 7.785, 1.911], [3.779, 4.247, 0.158], [1.564, 2.425, 1.196]], "Zn": [[6.152, 1.87, 4.752], [7.912, 3.289, 2.282], [1.35, 2.343, 9.923], [1.316, 0.61, 1.783], [2.056, 0.446, 6.982], [0.051, 3.292, 2.224], [0.529, 7.071, 1.401], [1.942, 9.085, 4.047], [9.107, 9.28, 1.51], [6.846, 10.215, 10.093], [3.775, 9.597, 1.664], [10.271, 8.275, 4.636], [2.539, 4.03, 1.883], [0.737, 10.027, 10.107], [1.386, 5.835, 9.339], [5.909, 8.035, 8.714], [1.132, 2.507, 5.053], [7.523, 6.691, 0.491], [8.472, 6.402, 3.374], [6.744, 0.128, 7.2], [5.069, 3.548, 2.74], [7.498, 2.717, 7.679], [8.772, 1.63, 10.457], [6.943, 5.005, 5.153], [9.305, 3.543, 5.123], [10.134, 5.825, 6.512], [7.379, 5.446, 8.091], [3.704, 4.058, 5.165], [4.341, 2.287, 7.463], [9.406, 4.279, 9.928], [1.342, 3.597, 7.423], [4.26, 9.718, 6.071], [6.247, 0.909, 1.82], [1.078, 5.865, 4.098], [3.365, 1.213, 4.035]]}}, "run_times": ["r²SCAN response to a field in our DFT code, 4 runs (100 to 102 atoms): 31 to 37 s each on one H100."]}